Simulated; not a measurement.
{"series": "Wet etching by HBr, with 3 further water molecules: Cd(OH)(H₂O)₂ bound to a chalcogen", "what_changes": "the group that leaves", "about": "These values are gathered from the members' own records, and the series may have further members that aren't given here. A pair of members is compared in the methods that have both. The methods disagree on it if two put it in opposite orders, each by more than any stated margin, and it's otherwise too close to tell if one is within that margin. Signs are counted likewise. A percentage is null where the mean size is within the margin. Agreement between methods doesn't show that they're right.", "quantities": [{"quantity": "the free-energy barrier at 25 °C, in kJ/mol, as the largest rise from the separate reactants, their complex or an intermediate", "methods_and_checks": ["Each cluster is a free molecule, whose name gives the bond that breaks after a dash, or as atoms 1 and 2 of its SMILES, and one step's rate isn't a film's etch rate. The functionals' values are def2-TZVPD single points by PySCF 2.15.1, in SMD water unless another continuum is named, on B3LYP-D4's structures, which a learned potential proposed, and with B3LYP-D4's vibrations. Any CCSD(T) is Psi4 1.11's DLPNO, with MP2's correction to the basis limit and ωB97M-V's solvation. The separate reactants are the cluster alone, and the etchant with its waters, each at 1 mol/L but for water, which is pure. Every method's barrier is along the path whose top is the lowest found by ωB97M-V, though it may start from a minimum beside that path, and every method's highest free energy is on that same path, which needn't be the lowest by the other methods. These calculations missed their check against measurements. ωB97M-V's barriers are 13 kJ/mol (17%) off on average for molecules in water, and order 49 of 53 clearly different pairs rightly, but its differences are about as far off as the measured ones are large. Against films' etch rates it's 27 kJ/mol (30%) off for Si, Ge and their compounds, and 44 (54%) too low for metals' oxides. It orders only 24 of 35 clear pairs of films rightly, and wrongly makes nitride faster than silica in dilute HF, and Ge slower than Si in H₂O₂.", "A metal starts with at most four neighbours here, fewer than it has in many solids, and so may react far more easily than its film. Its levels include its uptake of water, which is taken to be fast, so they aren't like for like with a nonmetal's. It can take up only the case's own few waters, which it shares with any second metal, so it may still have too few.", "The etchant's parts start together, and the cost of bringing them together from a dilute bath is left out."], "members": [{"member": "Cd(OH)(H₂O)₂–SH", "note": "Binding first. Its zero leaves out the coming together of Br⁻ and H₃O⁺ from a dilute bath, whose free energy is +25 kJ/mol by ωB97M-V at 1 mol/L, from three waters round each.", "ωB97M-V": 54.3, "PBE0-D3(BJ)": 62.7, "r²SCAN-D4": 53.8, "LC-ωPBE-D3(BJ)": 56.2, "ωB97M-V in C-PCM": 49.2}, {"member": "Cd(OH)(H₂O)₂–SeH", "note": "Binding first. Its zero leaves out the coming together of Br⁻ and H₃O⁺ from a dilute bath, whose free energy is +25 kJ/mol by ωB97M-V at 1 mol/L, from three waters round each.", "ωB97M-V": 48.5, "PBE0-D3(BJ)": 59.8, "r²SCAN-D4": 50.6, "LC-ωPBE-D3(BJ)": 50.3, "ωB97M-V in C-PCM": 51.1}, {"member": "Cd(OH)(H₂O)₂–TeH", "note": "Binding first. Its zero leaves out the coming together of Br⁻ and H₃O⁺ from a dilute bath, whose free energy is +25 kJ/mol by ωB97M-V at 1 mol/L, from three waters round each. Its record lists a doubt.", "ωB97M-V": 48.8, "PBE0-D3(BJ)": 61.1, "r²SCAN-D4": 53.4, "LC-ωPBE-D3(BJ)": 50.2, "ωB97M-V in C-PCM": 50.3}], "agreement": {"margin": 4.0, "all methods": {"on_each_member's_sign": {"agree": 3, "disagree": 0}, "on_each_pair's_order": {"agree": 0, "disagree": 0, "too_close_to_tell": 3}}, "PBE0-D3(BJ) against ωB97M-V": {"on_each_member's_sign": {"agree": 3, "disagree": 0}, "on_each_pair's_order": {"agree": 0, "disagree": 0, "too_close_to_tell": 3}, "mean_difference": 10.7, "mean_absolute_difference_as_percent_of_the_mean_size": 21.1, "mean_absolute_difference_in_changes_between_members_as_percent_of_their_mean_size": null}, "r²SCAN-D4 against ωB97M-V": {"on_each_member's_sign": {"agree": 3, "disagree": 0}, "on_each_pair's_order": {"agree": 0, "disagree": 0, "too_close_to_tell": 3}, "mean_difference": 2.07, "mean_absolute_difference_as_percent_of_the_mean_size": 4.7, "mean_absolute_difference_in_changes_between_members_as_percent_of_their_mean_size": null}, "LC-ωPBE-D3(BJ) against ωB97M-V": {"on_each_member's_sign": {"agree": 3, "disagree": 0}, "on_each_pair's_order": {"agree": 2, "disagree": 0, "too_close_to_tell": 1}, "mean_difference": 1.7, "mean_absolute_difference_as_percent_of_the_mean_size": 3.4, "mean_absolute_difference_in_changes_between_members_as_percent_of_their_mean_size": null}, "ωB97M-V in C-PCM against ωB97M-V": {"on_each_member's_sign": {"agree": 3, "disagree": 0}, "on_each_pair's_order": {"agree": 0, "disagree": 0, "too_close_to_tell": 3}, "mean_difference": -0.333, "mean_absolute_difference_as_percent_of_the_mean_size": 6.1, "mean_absolute_difference_in_changes_between_members_as_percent_of_their_mean_size": null}}}, {"quantity": "the path's highest free energy above the separate reactants at 25 °C, in kJ/mol", "methods_and_checks": ["Each cluster is a free molecule, whose name gives the bond that breaks after a dash, or as atoms 1 and 2 of its SMILES, and one step's rate isn't a film's etch rate. The functionals' values are def2-TZVPD single points by PySCF 2.15.1, in SMD water unless another continuum is named, on B3LYP-D4's structures, which a learned potential proposed, and with B3LYP-D4's vibrations. Any CCSD(T) is Psi4 1.11's DLPNO, with MP2's correction to the basis limit and ωB97M-V's solvation. The separate reactants are the cluster alone, and the etchant with its waters, each at 1 mol/L but for water, which is pure. Every method's barrier is along the path whose top is the lowest found by ωB97M-V, though it may start from a minimum beside that path, and every method's highest free energy is on that same path, which needn't be the lowest by the other methods. These calculations missed their check against measurements. ωB97M-V's barriers are 13 kJ/mol (17%) off on average for molecules in water, and order 49 of 53 clearly different pairs rightly, but its differences are about as far off as the measured ones are large. Against films' etch rates it's 27 kJ/mol (30%) off for Si, Ge and their compounds, and 44 (54%) too low for metals' oxides. It orders only 24 of 35 clear pairs of films rightly, and wrongly makes nitride faster than silica in dilute HF, and Ge slower than Si in H₂O₂.", "A metal starts with at most four neighbours here, fewer than it has in many solids, and so may react far more easily than its film. Its levels include its uptake of water, which is taken to be fast, so they aren't like for like with a nonmetal's. It can take up only the case's own few waters, which it shares with any second metal, so it may still have too few.", "The etchant's parts start together, and the cost of bringing them together from a dilute bath is left out."], "members": [{"member": "Cd(OH)(H₂O)₂–SH", "ωB97M-V": -37.2, "PBE0-D3(BJ)": -30.3, "r²SCAN-D4": -33.0, "LC-ωPBE-D3(BJ)": -31.7, "ωB97M-V in C-PCM": -54.4}, {"member": "Cd(OH)(H₂O)₂–SeH", "ωB97M-V": -45.1, "PBE0-D3(BJ)": -35.4, "r²SCAN-D4": -38.4, "LC-ωPBE-D3(BJ)": -39.2, "ωB97M-V in C-PCM": -54.1}, {"member": "Cd(OH)(H₂O)₂–TeH", "ωB97M-V": -42.6, "PBE0-D3(BJ)": -32.1, "r²SCAN-D4": -32.9, "LC-ωPBE-D3(BJ)": -37.6, "ωB97M-V in C-PCM": -52.1}], "agreement": {"margin": 4.0, "all methods": {"on_each_member's_sign": {"agree": 3, "disagree": 0}, "on_each_pair's_order": {"agree": 0, "disagree": 0, "too_close_to_tell": 3}}, "PBE0-D3(BJ) against ωB97M-V": {"on_each_member's_sign": {"agree": 3, "disagree": 0}, "on_each_pair's_order": {"agree": 1, "disagree": 0, "too_close_to_tell": 2}, "mean_difference": 9.03, "mean_absolute_difference_as_percent_of_the_mean_size": 21.7, "mean_absolute_difference_in_changes_between_members_as_percent_of_their_mean_size": 45.6}, "r²SCAN-D4 against ωB97M-V": {"on_each_member's_sign": {"agree": 3, "disagree": 0}, "on_each_pair's_order": {"agree": 1, "disagree": 0, "too_close_to_tell": 2}, "mean_difference": 6.87, "mean_absolute_difference_as_percent_of_the_mean_size": 16.5, "mean_absolute_difference_in_changes_between_members_as_percent_of_their_mean_size": 69.6}, "LC-ωPBE-D3(BJ) against ωB97M-V": {"on_each_member's_sign": {"agree": 3, "disagree": 0}, "on_each_pair's_order": {"agree": 2, "disagree": 0, "too_close_to_tell": 1}, "mean_difference": 5.47, "mean_absolute_difference_as_percent_of_the_mean_size": 13.1, "mean_absolute_difference_in_changes_between_members_as_percent_of_their_mean_size": 11.4}, "ωB97M-V in C-PCM against ωB97M-V": {"on_each_member's_sign": {"agree": 3, "disagree": 0}, "on_each_pair's_order": {"agree": 0, "disagree": 0, "too_close_to_tell": 3}, "mean_difference": -11.9, "mean_absolute_difference_as_percent_of_the_mean_size": 28.6, "mean_absolute_difference_in_changes_between_members_as_percent_of_their_mean_size": 103.8}}}, {"quantity": "the free energy of the whole reaction with the neutral reagent, between separate molecules with no explicit water at 25 °C, in kJ/mol", "methods_and_checks": ["Each cluster is a free molecule, whose name gives the bond that breaks after a dash, or as atoms 1 and 2 of its SMILES, and one step's rate isn't a film's etch rate. The functionals' values are def2-TZVPD single points by PySCF 2.15.1, in SMD water unless another continuum is named, on B3LYP-D4's structures, which a learned potential proposed, and with B3LYP-D4's vibrations. Any CCSD(T) is Psi4 1.11's DLPNO, with MP2's correction to the basis limit and ωB97M-V's solvation. The separate reactants are the cluster alone, and the etchant with its waters, each at 1 mol/L but for water, which is pure.", "Against eight measured equilibria, ωB97M-V's net reactions are 28 kJ/mol (109%) too favourable for the four in which HF replaces a borate's OH, and 6 (47%) off on average for the rest."], "members": [{"member": "Cd(OH)(H₂O)₂–SH", "ωB97M-V": -65.8, "PBE0-D3(BJ)": -62.7, "r²SCAN-D4": -62.3, "LC-ωPBE-D3(BJ)": -65.6, "CCSD(T)": -65.5, "ωB97M-V in C-PCM": -63.9}, {"member": "Cd(OH)(H₂O)₂–SeH", "ωB97M-V": -48.2, "PBE0-D3(BJ)": -44.0, "r²SCAN-D4": -45.4, "LC-ωPBE-D3(BJ)": -46.6, "CCSD(T)": -46.8, "ωB97M-V in C-PCM": -44.1}, {"member": "Cd(OH)(H₂O)₂–TeH", "ωB97M-V": -34.5, "PBE0-D3(BJ)": -28.5, "r²SCAN-D4": -31.4, "LC-ωPBE-D3(BJ)": -32.7, "CCSD(T)": -32.7, "ωB97M-V in C-PCM": -28.5}], "agreement": {"margin": 4.0, "all methods": {"on_each_member's_sign": {"agree": 3, "disagree": 0}, "on_each_pair's_order": {"agree": 3, "disagree": 0}}, "PBE0-D3(BJ) against ωB97M-V": {"on_each_member's_sign": {"agree": 3, "disagree": 0}, "on_each_pair's_order": {"agree": 3, "disagree": 0}, "mean_difference": 4.43, "mean_absolute_difference_as_percent_of_the_mean_size": 9.0, "mean_absolute_difference_in_changes_between_members_as_percent_of_their_mean_size": 9.3}, "r²SCAN-D4 against ωB97M-V": {"on_each_member's_sign": {"agree": 3, "disagree": 0}, "on_each_pair's_order": {"agree": 3, "disagree": 0}, "mean_difference": 3.13, "mean_absolute_difference_as_percent_of_the_mean_size": 6.3, "mean_absolute_difference_in_changes_between_members_as_percent_of_their_mean_size": 2.2}, "LC-ωPBE-D3(BJ) against ωB97M-V": {"on_each_member's_sign": {"agree": 3, "disagree": 0}, "on_each_pair's_order": {"agree": 3, "disagree": 0}, "mean_difference": 1.2, "mean_absolute_difference_as_percent_of_the_mean_size": 2.4, "mean_absolute_difference_in_changes_between_members_as_percent_of_their_mean_size": 5.1}, "CCSD(T) against ωB97M-V": {"on_each_member's_sign": {"agree": 3, "disagree": 0}, "on_each_pair's_order": {"agree": 3, "disagree": 0}, "mean_difference": 1.17, "mean_absolute_difference_as_percent_of_the_mean_size": 2.4, "mean_absolute_difference_in_changes_between_members_as_percent_of_their_mean_size": 4.8}, "ωB97M-V in C-PCM against ωB97M-V": {"on_each_member's_sign": {"agree": 3, "disagree": 0}, "on_each_pair's_order": {"agree": 3, "disagree": 0}, "mean_difference": 4.0, "mean_absolute_difference_as_percent_of_the_mean_size": 8.1, "mean_absolute_difference_in_changes_between_members_as_percent_of_their_mean_size": 13.1}}}]}